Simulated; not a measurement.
{"formula": "BaSr2MnSe4", "space_group": "Cmcm", "property": "Bader charges", "method": {"name": "r²SCAN+rVV10, with Bader's analysis of the density", "program": "our DFT code", "known_error": "In our tests on over 100 crystals, our DFT code's and VASP's mean charges of an element differed by 0.01 e in the median, and by about 0.3 e at most, in perchlorates, where our DFT code's match a calculation with all the electrons."}, "notes": ["Sites are numbered by element in the order of the structure's list, and are given only where an element's atoms differ by 0.05 e or more.", "A Bader charge is not an oxidation state: in a salt it's usually smaller, and in an alloy it also counts how the atoms share the space.", "Our own script averages the atoms' charges, and gives any maximum of the density on a bond between two like atoms of a non-metal or metalloid to those atoms.", "The remaining notes are on the crystal's structure and ground state.", "Without a U, the gap in r²SCAN+rVV10 of a compound with moments on an open d shell can be several times too narrow.", "r²SCAN+rVV10 can choose the wrong magnetic order, or give one to a crystal that really has none."], "values": {"mean_charges_e": {"Ba": 1.49, "Sr": 1.49, "Mn": 1.04, "Se": -1.38}, "charges_of_unlike_sites_e": {"Se1": -1.46, "Se2": -1.32, "Se3": -1.37}, "mean_basin_volumes_Å3": {"Ba": 29.0, "Sr": 19.1, "Mn": 14.8, "Se": 39.4}}, "structure": {"cell": {"a": 4.357, "b": 14.578, "c": 15.095}, "sites": [["Ba", "4c", 0, 0.1129, 0.25], ["Sr", "8f", 0, 0.3686, 0.0522], ["Mn", "4c", 0, 0.8424, 0.25], ["Se", "4a", 0, 0, 0], ["Se", "4c", 0, 0.4371, 0.25], ["Se", "8f", 0, 0.2688, 0.6249]], "relaxed_in": "r²SCAN+rVV10", "starting_structure": "a calculated one from the Alexandria database"}, "ground_state": {"method": "r²SCAN+rVV10", "program": "our DFT code", "energy_above_hull_meV_per_atom": 39, "magnetic_order": "antiferromagnetic"}, "run_times": {"this_property": ["Our DFT code, r²SCAN+rVV10 single point with Bader charges (32 atoms, 48 k-points, spin-polarised): 91 s on 16 vCPUs (AMD EPYC)."]}}